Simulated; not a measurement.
{"formula": "Ga2O3", "space_group": "C2/m", "property": "the elastic constants, and the bulk, shear and Young's moduli", "method": {"name": "small strains, starting from the crystal as relaxed in rev-vdW-DF2", "program": "VASP 6.6.1", "run_in": "rev-vdW-DF2", "as_run": ["VASP strained the relaxed crystal, in rev-vdW-DF2."], "in_general": "The cell is strained slightly along each independent direction, its atoms are relaxed, and the elastic constants are read from the stresses, in the ground state's own method and magnetic order. The moduli are Hill's means for a dense polycrystal at 0 K. They say how a perfect crystal gives at first, and nothing of when it yields or breaks. Our DFT code, VASP or ABINIT gives the forces and stresses, and our own scripts fit the constants to them. Outside our DFT code they also relax the atoms, and they correct VASP's stress for its cutoff."}, "notes": ["VASP strained the relaxed crystal, in rev-vdW-DF2."], "values": {"bulk_modulus_in_GPa": 161, "shear_modulus_in_GPa": 71, "Young's_modulus_in_GPa": 185}, "structure": {"cell": {"a": 12.36, "b": 3.071, "c": 5.854, "beta": 103.77}, "sites": [["Ga", "4i", 0.0906, 0, 0.295], ["Ga", "4i", 0.3413, 0, 0.1862], ["O", "4i", 0.1654, 0, 0.6093], ["O", "4i", 0.1732, 0, 0.0627], ["O", "4i", 0.4961, 0, 0.7557]], "relaxed_in": "rev-vdW-DF2", "starting_structure": "a measured one from the Crystallography Open Database"}, "notes_on_the_results": {"notes": ["Elastic constants in GPa (atoms relaxed under strains of about 1%, x along a and y in the plane of a and b): C₁₁ = 215, C₁₂ = 111, C₁₃ = 122, C₂₂ = 320, C₂₃ = 72.5, C₃₃ = 313, C₄₄ = 48.9, C₅₅ = 64.2, C₆₆ = 89.8, C₁₅ = −18.2, C₂₅ = 11.5, C₃₅ = 7.8, C₄₆ = 17.7.", "A polycrystal, by Hill's mean: bulk modulus 161 GPa, shear modulus 70.6 GPa, Young's modulus 185 GPa, Poisson's ratio 0.31."]}, "run_times": {"this_calculation": ["The learned potential PET-OMat, finite-difference Hessian to precondition DFT's relaxation, 9 runs (10 atoms): 8 to 11 s each on 4 vCPUs, summing to 83 s.", "VASP, rev-vdW-DF2 relaxation in a fixed cell for the elastic constants, 9 runs (10 atoms, 160 k-points): from 92 s (2 steps) to 4.5 min (3 steps) on 16 vCPUs, summing to 26 min.", "Together these used 7.0 vCPU-hours."]}}